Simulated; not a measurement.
{"formula": "NaEuPd2Sn4", "space_group": "Amm2", "property": "Bader charges", "method": {"name": "r²SCAN, with Bader's analysis of the density", "program": "our DFT code", "known_error": "In our tests on over 100 crystals, our DFT code's and VASP's mean charges of an element differed by 0.01 e in the median, and by about 0.3 e at most, in perchlorates, where our DFT code's match a calculation with all the electrons."}, "notes": ["Sites are numbered by element in the order of the structure's list, and are given only where an element's atoms differ by 0.05 e or more.", "A Bader charge is not an oxidation state: in a salt it's usually smaller, and in an alloy it also counts how the atoms share the space.", "Our own script averages the atoms' charges, and gives any maximum of the density on a bond between two like atoms of a non-metal or metalloid to those atoms.", "Electrons between the atoms, as in an electride, count as an atom's unless the density has a maximum there.", "The values leave out spin–orbit coupling.", "The remaining notes are on the crystal's structure and ground state.", "r²SCAN puts Eu's filled 4f levels too high, which narrows the gap of a compound of divalent Eu or closes it, and its volume can be 5% too small.", "r²SCAN can choose the wrong magnetic order in a metal."], "caution": "The crystal's structure or ground state is in some doubt; see the notes after the results.", "structure": {"cell": {"a": 7.434, "b": 4.473, "c": 11.232}, "sites": [["Na", "2a", 0, 0, 0], ["Eu", "2b", 0.5, 0, 0.131], ["Pd", "2a", 0, 0, 0.2704], ["Pd", "2b", 0.5, 0, 0.8569], ["Sn", "4c", 0.2007, 0, 0.7109], ["Sn", "4c", 0.2945, 0, 0.4225]], "relaxed_in": "r²SCAN", "starting_structure": "a calculated one from the Open Quantum Materials Database"}, "values": {"mean_charges_e": {"Na": 0.82, "Eu": 1.29, "Pd": -0.93, "Sn": -0.06}, "charges_of_unlike_sites_e": {"Pd1": -0.89, "Pd2": -0.97}, "mean_basin_volumes_Å3": {"Na": 9.6, "Eu": 20.7, "Pd": 23.3, "Sn": 27.5}}, "ground_state": {"method": "r²SCAN", "program": "our DFT code", "energy_above_hull_meV_per_atom": 0, "magnetic_order": "ferromagnetic", "kind_of_order_is_decided_in_this_method": false}, "notes_on_the_results": {"notes": ["The remaining notes are on the crystal's structure and ground state.", "The magnetic order is undecided, since the lowest states are too close to rank with confidence.", "Spin–orbit coupling takes the ground state's density of states at the Fermi level from 0.43 to 0.56 per eV per atom."]}, "run_times": {"this_property": ["Our DFT code, r²SCAN single point with Bader charges (8 atoms, 540 k-points, spin-polarised): 59 s on 16 vCPUs (Intel Xeon)."]}}